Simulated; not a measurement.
{"formula": "LiCo2O4", "space_group": "C2/c", "property": "Bader charges", "method": {"name": "r²SCAN+U (U = 2.3 eV on Co), with Bader's analysis of the density", "program": "our DFT code", "known_error": "In our tests on over 100 crystals, our DFT code's and VASP's mean charges of an element differed by 0.01 e in the median, and by about 0.3 e at most, in perchlorates, where our DFT code's match a calculation with all the electrons."}, "notes": ["Sites are numbered by element in the order of the structure's list, and are given only where an element's atoms differ by 0.05 e or more.", "A Bader charge is not an oxidation state: in a salt it's usually smaller, and in an alloy it also counts how the atoms share the space.", "Our own script averages the atoms' charges, and gives any maximum of the density on a bond between two like atoms of a non-metal or metalloid to those atoms.", "The remaining notes are on the crystal's structure and ground state.", "In our tests on oxides, the gap in r²SCAN with a U missed measured ones by 0.5 eV on average, and was about as often too wide as too narrow.", "r²SCAN+U can choose the wrong magnetic order, or give one to a crystal that really has none.", "With a U, an order of the d orbitals can distort a crystal far more than it really does."], "structure": {"cell": {"a": 7.908, "b": 7.907, "c": 5.656, "beta": 134.32}, "sites": [["Li", "4e", 0, 0.3799, 0.25], ["Co", "4a", 0, 0, 0], ["Co", "4c", 0.25, 0.25, 0], ["O", "8f", 0.0002, 0.2408, 0.5297], ["O", "8f", 0.2238, 0.0156, 0.9671]], "relaxed_in": "r²SCAN+U (U = 2.3 eV on Co)", "starting_structure": "a calculated one from the Open Quantum Materials Database"}, "values": {"mean_charges_e": {"Li": 0.9, "Co": 1.59, "O": -1.02}, "charges_of_unlike_sites_e": {"Co1": 1.51, "Co2": 1.68}, "mean_basin_volumes_Å3": {"Li": 2.9, "Co": 6.9, "O": 11.6}}, "ground_state": {"method": "r²SCAN+U", "program": "our DFT code", "energy_above_hull_meV_per_atom": 7, "magnetic_order": "antiferromagnetic"}, "notes_on_the_results": {"notes": ["The remaining notes are on the crystal's structure and ground state.", "The crystal's relaxation began in space group Fd-3m with 14 atoms in the primitive cell, and didn't keep that symmetry."]}, "run_times": {"this_property": ["Our DFT code, r²SCAN+U single point with Bader charges (28 atoms, 150 k-points, spin-polarised): 72 s on 16 vCPUs (AMD EPYC)."]}}